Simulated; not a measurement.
{"formula": "Co4Ni", "space_group": "I4/m", "property": "phonon-limited electrical resistivity", "method": {"name": "Harmonic phonons and their coupling to each spin's electrons by linear response in PBEsol, without spin–orbit coupling, and then the Boltzmann equation with the spins held in the ground state's order, whose result our own script scales to the converged plasma energies", "program": "dft", "known_error": "It leaves out magnons and disorder of the spins, and in our tests it gave 0.24 to 0.79 times the measured resistivities of seven magnets that are ordered at 300 K, and Fe's current a polarisation of 21%, against 77% measured in a film (arXiv:2412.20531)."}, "notes": ["Its metals are perfectly ordered here, and a real alloy of them may not be. The resistivity is the ordered model's. Scattering by disorder is left out, and can far outweigh the phonons', so the disordered alloy's may be many times higher.", "The mesh of phonons stands for a supercell 14 Å wide.", "The current is shared between the spins by Ziman's formula, as if only phonons scattered, and no collision flipped a spin.", "Magnons and disorder of the spins are left out. They add to the resistivity and mix the two spins' currents, the more so the nearer the ordering temperature is, which isn't calculated here.", "A magnet's phonons are interpolated plainly, with no correction from the mesh for the Fermi surface, which can put λ a fifth or more off.", "These numbers are for spins that are held in order, which can itself make directions differ. If the real crystal orders only below 300 K, or not at all, then at 300 K its current isn't polarised, and any disordered moments may scatter more than the phonons do.", "It's in PBEsol since we don't run r²SCAN's linear response on magnets.", "The remaining notes are on the crystal's structure and ground state.", "r²SCAN puts the magnetic metals Cr, Fe and Co too low in energy beside many of their compounds, so one that has been made can seem unstable, most of all where that element is among its competing phases.", "r²SCAN can give a metal moments that are too large, or that the real one lacks, and can choose the wrong order."], "caution": "Some of these results are doubtful; see the notes after them.", "structure": {"cell": {"a": 5.51, "c": 3.525}, "sites": [["Co", "8h", 0.2011, 0.4001, 0], ["Ni", "2a", 0, 0, 0]], "relaxed_in": "r²SCAN", "starting_structure": "a calculated one from the Alexandria database"}, "values": {"resistivity_300K_microohm_cm": 2.2, "current_weighted_mean_free_path_300K_nm": 67, "currents_spin_polarisation_towards_the_majority_percent": 94, "largest_size_of_that_polarisation_along_any_direction_percent": 95, "carriers_by_spin": {"majority": {"plasma_energy_eV": 5.2, "states_at_fermi_level_per_eV_per_atom": 0.15, "electron_phonon_coupling_lambda": 0.063, "transport_electron_phonon_coupling": 0.06}, "minority": {"plasma_energy_eV": 3.2, "states_at_fermi_level_per_eV_per_atom": 0.95, "electron_phonon_coupling_lambda": 0.7, "transport_electron_phonon_coupling": 0.78}}}, "ground_state": {"method": "r²SCAN", "program": "dft", "energy_above_hull_meV_per_atom": 27, "magnetic_order": "ferromagnetic"}, "notes_on_the_results": {"notes": ["The values aren't for the structure given, but for the one to which it relaxes again in PBEsol, where its volume is 2.8% smaller. The moments within its atoms' spheres are 14% below the ground state's, and its net moment is 7.09 μB per formula unit, against the ground state's 8.07.", "Any mean free path isn't scaled to the converged plasma energies, and its convergence wasn't checked. With an eighth of the points on the mesh for the Fermi surface, the resistivity differs by 2%. For any spin that carries much of the current, the full mesh's density of states is within 3% of the converged one. The phonons' own mesh wasn't refined. The phonons were calculated directly at none of the wavevectors that would double the primitive cell, so an instability there could be missed."]}, "run_times": {"this_property": ["PBEsol single point, 2 runs (5 atoms, spin-polarised): 10 s (160 k-points) and 19 s (2,048 k-points) on 4 vCPUs (Intel Xeon).", "PBEsol relaxation (5 atoms, 768 k-points, spin-polarised, 7 steps): 21 s on 4 vCPUs (Intel Xeon).", "PBEsol DFPT electron–phonon coupling with its ground state and Boltzmann resistivity (5 atoms, 360 k-points, 45-point q-mesh, 9,720-point fine k- and q-mesh, spin-polarised): 45 min on 60 vCPUs (Intel Xeon).", "Together these used 45 vCPU-hours."]}}